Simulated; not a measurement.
{"formula": "Hf2GeSi", "space_group": "P2_1/m", "property": "optical response and colour of a metal", "method": {"name": "r²SCAN", "program": "dft", "known_error": "In our tests on 21 metals, its reflectance near 633 nm missed the measured one by 4 percentage points in the median, but by 19 to 28 in copper, TiN and AuAl₂, and in an earlier test by 38 in VN."}, "notes": ["The spectrum is that of independent particles, without local fields or spin–orbit coupling. The free electrons' damping isn't calculated, but taken as 0.1 eV. The transitions between bands are smeared by 0.1 eV, and their lifetimes, which would smooth peaks and dips, are left out.", "A reflectance is a flat surface's at normal incidence, and the colour is that of its mirror reflection in daylight. They and ε are means over polarisations. The film is free-standing and has that mean ε, and the sunlight is AM1.5G. The sphere is far smaller than the wavelength, and a value for a range is a mean over photon energy.", "The lowest plasmon is taken as the first energy at which ε₁ rises through zero with an ε₂ under 2, or under 5 if that zero is sharp. The strongest peak of energy loss can lie far higher. Over 8 eV ε₁ often grazes zero, so the plasmon can be many eV wide, and another zero could have counted. Its energy hasn't been tested against measurement."], "caution": "The crystal's structure or ground state is in some doubt; see the notes after the results.", "values": {"unscreened_plasma_energy_of_free_electrons_eV": 2.74, "least_unscreened_plasma_energy_over_polarisations_eV": 2.58, "polarisation_of_plasmon_and_onset": "in the direction in which the crystal conducts best", "lowest_plasmon_eV": 18.65, "interband_onset_eV": null, "reflectance_percent": {"450 nm": 44, "550 nm": 49, "633 nm": 53, "650 nm": 53}, "permittivity_at_633_nm": {"ε1": 1.3, "ε2": 20}, "interband_ε2": {"0.5 eV": 72, "0.75 eV": 55, "1 eV": 37, "1.25 eV": 31, "1.5 eV": 26, "2 eV": 20, "3 eV": 14, "5 eV": 12}, "colour_CIELAB": {"L*": 76, "a*": 2, "b*": 5, "C*": 6}, "sunlight_absorbed_by_an_opaque_piece_percent": 45, "daylight_through_a_10_nm_film_percent": 26, "width_of_hyperbolic_range_eV": 0.0, "absorption_of_a_small_sphere_in_water_um2_per_um3": {"400 to 700 nm": 14, "700 to 1350 nm": 4.9}, "mean_interband_ε2_from_800_to_2500_nm": 42}, "structure": {"cell": {"a": 5.272, "b": 3.829, "c": 6.947, "beta": 90.26}, "sites": [["Hf", "2e", 0.1253, 0.25, 0.1675], ["Hf", "2e", 0.3658, 0.25, 0.686], ["Ge", "2e", 0.8421, 0.25, 0.5494], ["Si", "2e", 0.6368, 0.25, 0.042]], "relaxed_in": "r²SCAN", "starting_structure": "a guess, made by putting other elements into another crystal's structure, and relaxing or resizing it with learned potentials"}, "ground_state": {"method": "r²SCAN", "program": "dft", "energy_above_hull_meV_per_atom": 0, "magnetic_order": "none"}, "notes_on_the_results": {"notes": ["The free electrons' plasma energy is 2.74 eV (2.9 along b, 2.8 at 39° from c and 2.6 at 39° from a). The plasmon is given for light polarised in the direction in which the crystal conducts best. That polarisation's ε₁ first rises through zero at 0.31 eV, but with an ε₂ of 107 that is too damped to count as a plasmon. The lowest zero that is sharp, or has little loss, is the plasmon at 18.65 eV.", "For light polarised in the direction in which the crystal conducts best, the ε₂ of the transitions between bands is already over 1 at 0.3 eV, the lowest energy that is looked at, so no onset is given. A clear window, in which it stays under 1 just above the plasmon, is looked for only where the plasmon lies under 5 eV.", "The absorption of a small sphere of it in water has no strong, clear peak between 0.5 and 5 eV, but rises to 41 μm² per μm³ by 5 eV. The sphere's plasmon needs ε₁ near −3.5 and a small ε₂.", "From 0.47 eV to 1.96 eV, ε₁ is negative for one polarisation and positive for another, and that is the widest of several such stretches. But to count as hyperbolic it has to be larger in size than ε₂ in both, and no such range is 0.05 eV wide. Within that stretch it comes nearest at 1.40 eV, where ε is −5.1 + 29i along b and 5.8 + 26i along c.", "The remaining notes are on the crystal's structure and ground state.", "Learned potentials relaxed some other structures of this formula and put them higher, and DFT didn't calculate them, so one may still be lower."]}, "run_times": {"this_property": ["r²SCAN single point with independent-particle optics (8 atoms, 420 k-points, 210-point k-mesh for the optics, 134 bands, k·p interpolation between the k-points): 1.9 min on 4 vCPUs (AMD EPYC)."]}}